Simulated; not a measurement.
{"formula": "LaY4Se5", "space_group": "C2/m", "property": "optical response and colour of a metal", "method": {"name": "r²SCAN", "program": "dft", "known_error": "In our tests on 21 metals, its reflectance near 633 nm missed the measured one by 4 percentage points in the median, but by 19 to 28 in copper, TiN and AuAl₂, and in an earlier test by 38 in VN."}, "notes": ["The spectrum is that of independent particles, without local fields or spin–orbit coupling. The free electrons' damping isn't calculated, but taken as 0.1 eV. The transitions between bands are smeared by 0.1 eV, and their lifetimes, which would smooth peaks and dips, are left out.", "A reflectance is a flat surface's at normal incidence, and the colour is that of its mirror reflection in daylight. They and ε are means over polarisations. The film is free-standing and has that mean ε, and the sunlight is AM1.5G. The sphere is far smaller than the wavelength, and a value for a range is a mean over photon energy. The dip is the lowest clear local minimum from 390 to 750 nm, and its place is only rough.", "r²SCAN misplaces the f levels of La, so the transitions from or to them are unreliable.", "The lowest plasmon is taken as the first energy at which ε₁ rises through zero with an ε₂ under 2, or under 5 if that zero is sharp. The strongest peak of energy loss can lie far higher."], "values": {"unscreened_plasma_energy_of_free_electrons_eV": 4.96, "least_unscreened_plasma_energy_over_polarisations_eV": 4.69, "polarisation_of_plasmon_and_onset": "none, as they are those of the mean ε", "lowest_plasmon_eV": 2.71, "interband_onset_eV": null, "width_of_clear_window_above_plasmon_eV": 0.0, "reflectance_percent": {"450 nm": 17, "550 nm": 49, "633 nm": 66, "650 nm": 69}, "permittivity_at_633_nm": {"ε1": -4.3, "ε2": 2.7}, "dip_in_reflectance": {"wavelength_nm": 390, "reflectance_percent": 6}, "interband_ε2": {"0.5 eV": 32, "0.75 eV": 8.9, "1 eV": 4.4, "1.25 eV": 3.0, "1.5 eV": 2.4, "2 eV": 2.4, "3 eV": 1.4, "5 eV": 6.3}, "plasmonic_quality_−ε1/ε2_at_633_nm": 1.6, "colour_CIELAB": {"L*": 76, "a*": 3, "b*": 42, "C*": 42}, "sunlight_absorbed_by_an_opaque_piece_percent": 33, "daylight_through_a_10_nm_film_percent": 75, "width_of_hyperbolic_range_eV": 0.0, "absorption_of_a_small_sphere_in_water_um2_per_um3": {"400 to 700 nm": 50, "700 to 1350 nm": 6.8}, "mean_interband_ε2_from_800_to_2500_nm": 7.2}, "structure": {"cell": {"a": 13.708, "b": 4.1, "c": 10.16, "beta": 119.79}, "sites": [["La", "2a", 0, 0, 0], ["Y", "4i", 0.2064, 0, 0.7995], ["Y", "4i", 0.4028, 0, 0.6063], ["Se", "2c", 0, 0, 0.5], ["Se", "4i", 0.2057, 0, 0.3128], ["Se", "4i", 0.3923, 0, 0.1072]], "relaxed_in": "r²SCAN", "starting_structure": "a calculated one from the Alexandria database"}, "ground_state": {"method": "r²SCAN", "program": "dft", "energy_above_hull_meV_per_atom": 6, "magnetic_order": "none"}, "notes_on_the_results": {"notes": ["The free electrons' plasma energy is 4.96 eV (5.2 at 58° from a, 5.0 along b and 4.7 at 29° from c). With the transitions between bands, the lowest plasmon lies at 2.71 eV, where the mean ε₁ rises through zero and ε₂, with the free electrons' part, is 1.9.", "Up to 8 eV, the mean ε₂ of the transitions between bands has a local peak of 8.5 at 6.2 eV. It is already over 1 at 0.3 eV, the lowest energy that is looked at, so no onset is given. It is over 1 at the plasmon, so no clear window, in which it would stay under 1, opens there.", "At 633 nm, depending on the polarisation, the reflectance runs from 64 to 68%, a contrast of 4 points.", "Between 0.5 and 5 eV, a small sphere of it in water absorbs with its most prominent peak at 2.10 eV, where its cross-section for each volume is 83 μm² per μm³ and ε is −3.2 + 2.5i for the polarisation that absorbs most. The sphere's plasmon needs ε₁ near −3.5 and a small ε₂.", "From 7.45 eV to 7.56 eV, ε₁ is negative for one polarisation and positive for another, and that is the widest of several such stretches. But to count as hyperbolic it has to be larger in size than ε₂ in both, and no such range is 0.05 eV wide. Within that stretch it comes nearest at 7.47 eV, where ε is −0.14 + 7.8i nearly perpendicular to the ab plane and 0.11 + 6.9i along b."]}, "run_times": {"this_property": ["r²SCAN single point with independent-particle optics (10 atoms, 288 k-points, 171 bands, k·p interpolation between the k-points): 78 s on 16 vCPUs (AMD EPYC)."]}}